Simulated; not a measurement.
{"formula": "YGaTeO6", "space_group": "P-31c", "property": "phonon spectrum", "method": {"name": "harmonic phonons by finite displacements in r²SCAN", "program": "The DFT code for the forces and phonopy 4.13 for the interpolation, with our own scripts for the force constants and sums", "known_error": "In our tests of r²SCAN on insulators without moments, the highest optical frequency at Γ, without any longitudinal shift, was typically 1.3% from the measured one (91 crystals) and the entropy at 298 K 1.2% (62), with nine in ten within about 6 and 4%, but one soft polar mode was 30% too low."}, "notes": ["The force constants are from frozen waves at 4 distinct wavevectors, on a superlattice that is at least 10 Å across.", "The LO–TO splitting is from Born charges and ε∞ found by perturbation theory with r²SCAN.", "The optical frequencies at Γ are without the shift of the longitudinal modes.", "The sums over the modes are given whether or not the crystal survives to each temperature, and leave out anharmonicity and thermal expansion.", "An instability between the calculated wavevectors could be missed, as could a weak one to a uniform strain.", "The Debye temperature is that of a Debye spectrum with the same mean frequency, and can lie far from the usual one, which rests on the sound waves.", "The dispersion's lines are in the reciprocal axes of the conventional cell, and run from Γ up to the wave that doubles the primitive cell. A point with * is interpolated, which is least sure for the lowest branches, and can make a real mode imaginary. At ζ = 0 the longitudinal modes have their shift for that direction.", "The values leave out spin–orbit coupling.", "The remaining notes are on the crystal's structure and ground state.", "The gap in r²SCAN is typically 20 to 30% too narrow, by our tests."], "structure": {"cell": {"a": 5.101, "c": 9.781}, "sites": [["Y", "2b", 0, 0, 0], ["Ga", "2c", "1/3", "2/3", 0.25], ["Te", "2d", "2/3", "1/3", 0.25], ["O", "12i", 0.0085, 0.3665, 0.6402]], "relaxed_in": "r²SCAN", "starting_structure": "a calculated one from the Alexandria database"}, "values": {"has_imaginary_modes": false, "highest_frequency_cm-1": 752, "optical_frequencies_at_gamma_cm-1": [103, 103, 142, 142, 142, 154, 160, 172, 172, 177, 219, 219, 238, 255, 255, 294, 294, 308, 308, 320, 334, 334, 342, 342, 342, 349, 381, 411, 411, 429, 429, 473, 504, 504, 518, 518, 532, 588, 588, 598, 605, 607, 607, 632, 677, 677, 687, 687, 728, 728, 751], "highest_longitudinal_frequency_at_gamma_cm-1": 752, "frequencies_at_zone_boundary_cm-1": {"M": [63, 96, 98, 109, 138, 145, 146, 149, 150, 158, 178, 193, 201, 221, 232, 240, 246, 246, 277, 278, 281, 292, 295, 310, 311, 328, 343, 352, 382, 393, 444, 460, 462, 464, 469, 475, 504, 505, 532, 535, 595, 612, 630, 631, 633, 636, 640, 645, 670, 674, 725, 728, 730, 731], "A": [63, 63, 63, 63, 95, 95, 157, 157, 162, 162, 162, 162, 236, 236, 236, 236, 236, 236, 302, 302, 302, 302, 328, 328, 338, 338, 338, 338, 372, 372, 420, 420, 420, 420, 512, 512, 512, 512, 537, 537, 597, 597, 597, 597, 602, 602, 682, 682, 682, 682, 728, 728, 752, 752], "L": [99, 99, 100, 100, 122, 122, 149, 149, 167, 167, 176, 176, 210, 210, 231, 231, 253, 253, 281, 281, 289, 289, 300, 300, 320, 320, 348, 348, 388, 388, 450, 450, 465, 465, 474, 474, 505, 505, 532, 532, 607, 607, 625, 625, 636, 636, 640, 640, 676, 676, 725, 725, 731, 731]}, "dispersion_cm-1": {"(ζ, 0, 0)": {"ζ = 0": [0, 0, 0, 103, 103, 142, 142, 143, 154, 160, 172, 177, 195, 219, 219, 238, 255, 255, 294, 308, 308, 320, 327, 334, 337, 342, 342, 342, 349, 381, 411, 429, 429, 442, 473, 504, 518, 518, 532, 579, 588, 598, 605, 607, 607, 628, 632, 677, 687, 687, 728, 728, 747, 751], "ζ = 1/4*": [57, 80, 89, 112, 121, 130, 133, 151, 153, 170, 172, 176, 181, 215, 226, 230, 245, 254, 295, 297, 300, 310, 313, 317, 328, 339, 348, 348, 369, 378, 435, 438, 444, 452, 470, 497, 512, 513, 518, 560, 600, 602, 614, 617, 622, 632, 633, 664, 679, 681, 727, 729, 739, 740], "ζ = 1/2": [63, 96, 98, 109, 138, 145, 146, 149, 150, 158, 178, 193, 201, 221, 232, 240, 246, 246, 277, 278, 281, 292, 295, 310, 311, 328, 343, 352, 382, 393, 444, 460, 462, 464, 469, 475, 504, 505, 532, 535, 595, 612, 630, 631, 633, 636, 640, 645, 670, 674, 725, 728, 730, 731]}, "(ζ, ζ, 0)": {"ζ = 0": [0, 0, 0, 103, 103, 142, 142, 143, 154, 160, 172, 177, 195, 219, 219, 238, 255, 255, 294, 308, 308, 320, 327, 334, 337, 342, 342, 342, 349, 381, 411, 429, 429, 442, 473, 504, 518, 518, 532, 579, 588, 598, 605, 607, 607, 628, 632, 677, 687, 687, 728, 728, 747, 751], "ζ = 1/3*": [99, 99, 120, 120, 128, 134, 138, 138, 164, 164, 165, 173, 220, 220, 221, 235, 245, 245, 274, 274, 294, 294, 307, 309, 318, 318, 335, 335, 389, 398, 456, 463, 463, 466, 470, 470, 489, 501, 533, 533, 613, 622, 622, 628, 628, 635, 638, 638, 675, 675, 721, 726, 730, 730], "ζ = 1/2": [63, 96, 98, 109, 138, 145, 146, 149, 150, 158, 178, 193, 201, 221, 232, 240, 246, 246, 277, 278, 281, 292, 295, 310, 311, 328, 343, 352, 382, 393, 444, 460, 462, 464, 469, 475, 504, 505, 532, 535, 595, 612, 630, 631, 633, 636, 640, 645, 670, 674, 725, 728, 730, 731]}, "(0, 0, ζ)": {"ζ = 0": [0, 0, 0, 103, 103, 142, 142, 142, 154, 161, 172, 172, 219, 219, 226, 238, 255, 255, 294, 294, 308, 308, 331, 334, 334, 342, 342, 342, 349, 381, 411, 411, 429, 429, 504, 504, 518, 518, 532, 542, 588, 588, 598, 605, 607, 607, 677, 677, 687, 687, 728, 728, 751, 752], "ζ = 1/4*": [33, 33, 50, 89, 89, 129, 150, 150, 154, 160, 170, 170, 224, 224, 229, 239, 249, 249, 297, 297, 306, 306, 330, 333, 335, 335, 341, 341, 360, 379, 413, 413, 426, 426, 507, 507, 516, 516, 533, 540, 591, 591, 599, 604, 604, 604, 679, 679, 686, 686, 728, 728, 751, 752], "ζ = 1/2": [63, 63, 63, 63, 95, 95, 157, 157, 162, 162, 162, 162, 236, 236, 236, 236, 236, 236, 302, 302, 302, 302, 328, 328, 338, 338, 338, 338, 372, 372, 420, 420, 420, 420, 512, 512, 512, 512, 537, 537, 597, 597, 597, 597, 602, 602, 682, 682, 682, 682, 728, 728, 752, 752]}}, "density_of_states": {"bin_width_cm-1": 40, "percent_of_modes": [0, 2, 6, 9, 7, 6, 6, 10, 7, 4, 2, 8, 5, 3, 1, 11, 6, 1, 7]}, "mean_frequency_cm-1": 388, "mean_frequency_by_element_cm-1": {"Y": 171, "Ga": 240, "Te": 265, "O": 470}, "debye_temperature_of_the_mean_frequency_K": 745, "widest_gap_cm-1": 9, "branch_groups": [{"branches": 30, "range_cm-1": [0, 405], "kinetic_energy_percent": {"O": 46, "Y": 20, "Ga": 18, "Te": 16}}, {"branches": 10, "range_cm-1": [411, 579], "kinetic_energy_percent": {"O": 90}}, {"branches": 14, "range_cm-1": [588, 752], "kinetic_energy_percent": {"O": 94}}], "zero_point_energy_meV_per_atom": 72.2, "vibrational_free_energy_meV_per_atom": {"50 K": 72, "100 K": 71, "200 K": 63, "298 K": 49, "600 K": -31, "1000 K": -191}, "vibrational_entropy_J_per_K_mol_atoms": {"50 K": 0.9, "100 K": 3.9, "200 K": 11.0, "298 K": 17.5, "600 K": 32.1, "1000 K": 44.1}, "isochoric_heat_capacity_J_per_K_mol_atoms": {"50 K": 2.3, "100 K": 6.8, "200 K": 14.1, "298 K": 18.3, "600 K": 22.9, "1000 K": 24.1}, "isochoric_specific_heat_at_298_K_J_per_g_K": 0.431, "mean_on_site_force_constant_N_per_m": {"Y": 185, "Ga": 293, "Te": 782, "O": 238}, "rms_displacement_along_one_axis_at_298_K_Å": {"Y": 0.068, "Ga": 0.066, "Te": 0.055, "O": 0.076}, "rms_displacement_along_one_axis_at_0_K_Å": {"Y": 0.036, "Ga": 0.036, "Te": 0.028, "O": 0.053}, "rms_displacement_by_axis_at_298_K_Å": {"Y": {"c": 0.06, "perpendicular to c": 0.072}, "Ga": {"c": 0.077, "perpendicular to c": 0.059}, "Te": {"c": 0.06, "perpendicular to c": 0.052}, "O": {"c": 0.079, "perpendicular to c": 0.075}}}, "ground_state": {"method": "r²SCAN", "program": "dft", "energy_above_hull_meV_per_atom": 0, "magnetic_order": "none"}, "notes_on_the_results": {"notes": ["The zone's boundary is listed only where a wave doubles the cell. The softest mode there has 47% of its kinetic energy on Y, 24% on Te, 16% on Ga and 13% on O. Y moves furthest."]}, "run_times": {"this_property": ["r²SCAN single point (18 atoms, 96 k-points): 16 s on 4 vCPUs (AMD EPYC).", "r²SCAN single point, 47 runs: from 11 s (18 atoms, 96 k-points) to 28 s (36 atoms, 48 k-points) on 16 vCPUs (AMD EPYC), summing to 17 min.", "r²SCAN DFPT permittivity and Born charges with their ground state (18 atoms, 48 k-points, further k-points of its own for the field's response): 16 s on 16 vCPUs (AMD EPYC).", "phonopy, phonon spectrum and thermal properties from given force constants (18 atoms): 6 s on 4 vCPUs (AMD EPYC).", "phonopy, phonon density of states from given force constants (18 atoms): 4 s on 4 vCPUs (AMD EPYC).", "phonopy, phonon dispersion from given force constants (18 atoms): 2 s on 4 vCPUs (AMD EPYC).", "Together these used 4.6 vCPU-hours."]}}